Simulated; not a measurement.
{"formula": "MnTiO4", "space_group": "P2_1/c", "property": "magnetic ground state among collinear orders", "method": {"name": "r²SCAN+U (U = 1.7 eV on Mn and 1.4 eV on Ti)", "program": "dft", "known_error": "On oxides and halides with a U in our tests, it told rightly whether a magnet has a net moment or is an antiferromagnet in 158 of 184, missed measured ordered moments by 0.3 μB on average, and gave an order to 10 of 11 that really have none. Its competing phases and elements may have used one too. Put on one zero, their energies agreed within 0.13 meV per atom in nine of ten, but about one magnetic run in fifty ended in another state."}, "notes": ["The moments are spins alone, and a site's is that within a sphere whose radius is about 0.4 of its atom's shortest bond.", "In our tests on oxides, the gap in r²SCAN with a U missed measured ones by 0.5 eV on average, and was about as often too wide as too narrow."], "caution": "Some of these results are doubtful; see the notes after them.", "structure": {"cell": {"a": 5.368, "b": 4.506, "c": 5.353, "beta": 113.8}, "sites": [["Mn", "2a", 0, 0, 0], ["Ti", "2d", 0.5, 0, 0.5], ["O", "4e", 0.1473, 0.2012, 0.3433], ["O", "4e", 0.3423, 0.6856, 0.6452]], "relaxed_in": "r²SCAN+U (U = 1.7 eV on Mn and 1.4 eV on Ti)", "starting_structure": "a calculated one from the Alexandria database"}, "values": {"magnetic_order": "antiferromagnetic", "kind_of_order_is_decided_in_this_method": true, "net_moment_μB_per_formula_unit": 0.0, "site_moments_μB": {"Mn": [2.55, -2.55]}, "list_of_orders": [{"order": "the ground state's order (spins opposed in all of the Mn–Mn pairs at 3.50 Å, none at 5.35 Å and all at 5.37 Å)", "energy_meV_per_magnetic_atom": -4.0}, {"order": "spins opposed in half of the Mn–Mn pairs at 3.50 Å, all at 5.35 Å and none at 5.37 Å", "energy_meV_per_magnetic_atom": -2.1}, {"order": "spins opposed in half of the Mn–Mn pairs at 3.50 Å, all at 5.35 Å and all at 5.37 Å", "energy_meV_per_magnetic_atom": -1.8}, {"order": "spins opposed in half of the Mn–Mn pairs at 3.50 Å, none at 5.35 Å and all at 5.37 Å", "energy_meV_per_magnetic_atom": -1.2}, {"order": "parallel spins", "energy_meV_per_magnetic_atom": 0}]}, "ground_state": {"method": "r²SCAN+U", "program": "dft", "energy_above_hull_meV_per_atom": 18}, "notes_on_the_results": {"notes": ["By their coarse meshes of k-points, the list's energies can be several meV off.", "Spins are opposed in all of the Mn–Mn pairs at 3.50 Å and in none at 4.51 Å. The spins form alternating (1 0 −2) layers, 2.7 Å apart.", "This is the lowest state found from 11 collinear starts. The list's distances and energies, per Mn, are from rougher runs with fewer k-points, on the structure relaxed from parallel spins. With the full k-points, and relaxed only where that promised a gain, this state lies 3.9 meV per Mn below parallel spins. Relaxing this order promised next to no gain, so its structure is the one to which the parallel start relaxed. The list leaves out further states, from −1.2 up."]}}